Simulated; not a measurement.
{"conductor": "CuAl2 (θ phase)", "boundary": "Σ5 (310)[001] symmetric tilt boundary", "disorientation_deg": 36.9, "guest": "P in place of Cu", "series": ["The resistance that guests add to the Σ5 (310)[001] symmetric tilt boundary of CuAl2 (θ phase)", "The resistance that P adds to conductors' grain boundaries"], "method": "Landauer transmission at zero bias between two semi-infinite perfect crystals, from plane-wave PAW DFT in our DFT code, in r²SCAN, PBEsol and LAK (the meta-GGA of Lebeda, Aschebrock and Kümmel), all on one structure. The junction's potential comes from a slab of 162 atoms, with about 15 Å or more of each crystal, k-points that span 38 Å or more, a Gaussian smearing of 0.1 eV and no search for lower electronic states. Each crystal's potential comes from a bulk run of its own. The plane waves fade out smoothly around 450 eV in r²SCAN, 360 eV in PBEsol and 570 eV in LAK. The conductance per area, G, is averaged over the electrons' energies at 300 K, with the atoms at rest, and is summed over 1,043 inequivalent k-points in r²SCAN, which the program refined. With G₁ and G₂ the perfect crystals' ballistic conductances, the specific resistance is 1/G − (1/G₁ + 1/G₂)/2, a formula that takes the arriving electrons' directions to be randomised. 1 fΩ m² is 10⁻¹⁵ Ω m². Those sizes and methods are of the cell with 2.2 guests per nm². The clean boundary has the same cutoffs, in its own repeat.", "structure_found_by": "The clean boundary is flat, ordered and at 0 K. 829 trials on interatomic potentials, ranked by the learned potential PET-MAD, proposed its forms, at the crystal's own composition. r²SCAN relaxed the best in a periodic bicrystal, whose boundaries are about 13 Å apart, and this is the lowest that ended soundly, or the simplest that ties with it. It was then set between two perfect crystals at r²SCAN's lattice, which were held at the offset of that bicrystal's grains, and r²SCAN relaxed the 21 Å between them again, in a slab with about 7 Å or more of each. At 1.1 guests per nm², a learned potential proposed the guest's sites, r²SCAN relaxed 2 of them, and the lowest sound one was taken. Each denser cell starts from that site in a smaller repeat, with no new search, so it needn't be the lowest form at its coverage, and whether it would form wasn't calculated. Every cell was relaxed as a bicrystal with guests at one of its two boundaries, whose grains could part and slide, and then between perfect crystals as the clean one was. The guests are an ordered array, and not a random one. The dilute guest had no moment over 0.1 μB, so no cell has spin.", "tests": "On 15 ordered grain boundaries in 11 conductors, 25 Å of each crystal in the slab changed the resistance by at most 0.5%. Relaxing a region about 10 Å thicker around each of those boundaries changed its resistance by at most 2%. As a second code, SIESTA with TBtrans repeated 200 of our smaller ordered boundaries in PBEsol, on the same structures and by the same formula. Of those, 95 had a guest, and 183 were drawn at random. It gave no result on 2 more. Our DFT code's whole resistance differed from SIESTA's by a median 1.3%, and by at most 20%. In seven null tests, in which the guest was the host's own atom in a shaken supercell, the resistance came within 1.5% of the clean boundary's, and our margin for a real change is twice that. Without the refined run, what the guests add in the main method moved by a median 0.2% of the clean boundary's resistance, and by at most 3%, in 51 cells of 19 cases. A null test at copper's coherent twin was then 3.6% off, so without that run the margin is 7% at a boundary that reflects under a tenth.", "lab_check": "We found no usable measurement of what a known amount of an impurity adds to a boundary's resistance. On elemental metals' clean boundaries this method missed its lab check, as in earlier studies, since real polycrystals resisted up to several times as much.", "doubts": ["Some of these results are doubtful; see the notes after them."], "the_dilute_site": {"about": "In r²SCAN, PBEsol and RPBE, on r²SCAN's structures, scaled to each method's lattice, at a fixed length and at 0 K. A negative energy favours the boundary over the guest's lowest such site in the bulk. In 20 tests, twice the area moved such an energy by about 0.04 eV on average (3 to 6% of the mean size), and by 0.2 eV at most. The lab check above isn't of these energies.", "sort": "in place of Cu", "distance_from_the_boundary's_plane_A": 1.28, "segregation_energy_eV": {"r²SCAN": -0.46, "PBEsol": -0.33, "RPBE": -0.41}}, "by_coverage": [{"guests_per_nm2": 1.1, "guests'_spacing_along_their_rows_and_between_those_A": [9.6, 9.5], "doubts": ["Some of these results are doubtful; see the notes after them."], "results": {"r²SCAN": {"specific_resistance_fOhm_m2": 0.629, "conductance_per_fOhm_m2": 0.5851, "perfect_crystal's_ballistic_conductance_per_fOhm_m2": 0.926, "percent_of_channels_reflected": 36.8, "program's_estimate_of_the_k_sum's_error_in_the_conductance_percent": 0.8}, "PBEsol": {"specific_resistance_fOhm_m2": 0.587, "conductance_per_fOhm_m2": 0.6126, "perfect_crystal's_ballistic_conductance_per_fOhm_m2": 0.957, "percent_of_channels_reflected": 36.0, "program's_estimate_of_the_k_sum's_error_in_the_conductance_percent": 0.8}, "LAK": {"specific_resistance_fOhm_m2": 0.651, "conductance_per_fOhm_m2": 0.5713, "perfect_crystal's_ballistic_conductance_per_fOhm_m2": 0.91, "percent_of_channels_reflected": 37.2, "program's_estimate_of_the_k_sum's_error_in_the_conductance_percent": 0.8}}, "clean_boundary's_specific_resistance_fOhm_m2": {"r²SCAN": 0.502, "PBEsol": 0.447, "LAK": 0.524}, "added_resistance_fOhm_m2": {"r²SCAN": 0.127, "PBEsol": 0.14, "LAK": 0.127}, "added_as_percent_of_the_clean": {"r²SCAN": 25, "PBEsol": 31, "LAK": 24}, "agreement": "All 3 methods with a value have it raise the resistance, by 24% to 31%.", "in_r²SCAN": {"guest's_neighbours_within_1.25_times_its_shortest_bonds_A": {"Cu": [2.31], "Al": [2.35, 2.47, 2.49, 2.49, 2.53]}, "widening_over_the_clean_boundary_A": 0.05, "grains'_slide_from_the_start_A": 0.04, "largest_change_in_a_distance_under_3.5_A_from_the_start_A": 0.03, "guest's_Bader_charge_e": "left out, as the program doubted its basins"}, "notes_on_the_results": {"doubts": ["In r²SCAN and PBEsol and LAK this cell or the clean one lacks the second, refined self-consistent run, so their difference is less sure."]}}, {"guests_per_nm2": 2.2, "guests'_spacing_along_their_rows_and_between_those_A": [4.8, 9.5], "doubts": ["Some of these results are doubtful; see the notes after them."], "results": {"r²SCAN": {"specific_resistance_fOhm_m2": 0.727, "conductance_per_fOhm_m2": 0.5528, "perfect_crystal's_ballistic_conductance_per_fOhm_m2": 0.924, "percent_of_channels_reflected": 40.2, "program's_estimate_of_the_k_sum's_error_in_the_conductance_percent": 0.9}, "PBEsol": {"specific_resistance_fOhm_m2": 0.68, "conductance_per_fOhm_m2": 0.5793, "perfect_crystal's_ballistic_conductance_per_fOhm_m2": 0.956, "percent_of_channels_reflected": 39.4, "program's_estimate_of_the_k_sum's_error_in_the_conductance_percent": 0.8}, "LAK": {"specific_resistance_fOhm_m2": 0.754, "conductance_per_fOhm_m2": 0.5386, "perfect_crystal's_ballistic_conductance_per_fOhm_m2": 0.907, "percent_of_channels_reflected": 40.6, "program's_estimate_of_the_k_sum's_error_in_the_conductance_percent": 0.9}}, "clean_boundary's_specific_resistance_fOhm_m2": {"r²SCAN": 0.502, "PBEsol": 0.447, "LAK": 0.524}, "added_resistance_fOhm_m2": {"r²SCAN": 0.224, "PBEsol": 0.233, "LAK": 0.23}, "added_as_percent_of_the_clean": {"r²SCAN": 45, "PBEsol": 52, "LAK": 44}, "agreement": "All 3 methods with a value have it raise the resistance, by 44% to 52%.", "in_r²SCAN": {"guest's_neighbours_within_1.25_times_its_shortest_bonds_A": {"Cu": [2.33], "Al": [2.35, 2.45, 2.49, 2.5, 2.51]}, "widening_over_the_clean_boundary_A": 0.12, "grains'_slide_from_the_start_A": 0.34, "largest_change_in_a_distance_under_3.5_A_from_the_start_A": 0.39, "guest's_Bader_charge_e": "left out, as the program doubted its basins"}, "notes_on_the_results": {"doubts": ["In r²SCAN and PBEsol and LAK this cell or the clean one lacks the second, refined self-consistent run, so their difference is less sure."]}}], "the_boundary": {"about": "In r²SCAN, for the clean boundary in the periodic bicrystal. A bond joins unlike atoms within 3.2 Å. An atom is disturbed if its neighbours lie, as a root mean square, over a tenth of the shortest bond from their places in either grain.", "lattice_constants_A": [6.001, 6.001, 4.8], "energy_J_m2": 0.273, "excess_volume_A3_per_A2": 0.07, "repeat's_area_A2": 45.5, "the_boundary's_plane_is": "a mirror", "disturbed_atoms_per_nm2": 22.0, "net_bonds_missing_per_nm2": 0.0, "shortest_distances_A": {"bicrystal": {"Al–Al": 2.64, "Al–Cu": 2.38, "Cu–Cu": 2.35}, "bulk": {"Al–Al": 2.7, "Al–Cu": 2.56, "Cu–Cu": 2.4}}}, "structure_at_2.2_guests_per_nm2": {"guest's_place_among_the_atoms_between_counted_from_0": 29, "repeat_in_the_plane_A": [[4.7997, 0.0, 0.0], [2.3999, 9.4891, 0.0]], "lower_crystal": {"fills_the_heights_below_A": 2.866, "vectors_A": [[4.7997, 0.0, 0.0], [-2.3999, 9.4891, 0.0], [-2.3999, 3.7956, 1.8978]], "atoms_A": [["Cu", 1.191, 2.859, 5.713], ["Cu", 3.591, 2.859, 5.713], ["Al", -0.009, -0.592, 7.87], ["Al", 2.391, 4.413, 7.351], ["Al", -0.009, 2.6, 7.955], ["Al", 2.391, 1.222, 7.266]]}, "atoms_between_A": [["Al", 4.784, 3.12, 3.475], ["Al", 4.79, 6.321, 3.539], ["Cu", 5.992, 8.561, 3.806], ["Cu", 3.59, 8.555, 3.809], ["Al", 2.39, 1.31, 4.079], ["Al", 2.386, 4.502, 4.161], ["Al", 2.392, 6.926, 5.359], ["Al", 4.792, 0.625, 5.442], ["Cu", 1.184, 2.858, 5.706], ["Cu", 3.585, 2.871, 5.736], ["Al", 4.784, 5.117, 5.952], ["Al", 4.798, 8.292, 6.043], ["Al", 2.389, 1.204, 7.243], ["Al", 2.369, 4.485, 7.266], ["Cu", 6.001, 6.677, 7.593], ["Cu", 3.608, 6.671, 7.607], ["Al", 2.406, 8.892, 7.858], ["Al", 4.801, 2.606, 7.96], ["Al", 4.841, 5.059, 9.212], ["Al", 4.803, 8.167, 9.292], ["Cu", 3.586, 0.936, 9.472], ["Cu", 1.196, 0.934, 9.5], ["Al", 2.422, 3.255, 9.59], ["Al", 2.435, 6.409, 9.833], ["Al", 4.877, 2.636, 10.96], ["Al", 2.308, 8.846, 11.111], ["Cu", 1.293, 4.875, 11.394], ["Al", 4.679, 6.953, 11.763], ["Al", 2.317, 0.757, 11.757], ["P", 2.759, 3.192, 12.068], ["Al", 4.503, 4.552, 13.254], ["Cu", 3.497, 8.611, 13.362], ["Cu", 5.895, 8.643, 13.372], ["Al", 2.222, 6.335, 13.438], ["Al", 4.745, 1.357, 13.436], ["Al", 2.071, 3.171, 14.311], ["Al", 2.281, 0.662, 15.041], ["Al", 4.66, 7.207, 15.095], ["Cu", 3.349, 5.033, 15.418], ["Cu", 5.76, 5.022, 15.424], ["Al", 7.061, 8.939, 15.687], ["Al", 4.504, 2.79, 15.751], ["Al", 2.157, 6.612, 16.989], ["Al", 2.14, 3.455, 17.142], ["Cu", 0.976, 1.168, 17.236], ["Cu", 3.375, 1.152, 17.288], ["Al", 4.575, 8.419, 17.555], ["Al", 4.549, 5.239, 17.668], ["Al", 4.56, 2.796, 18.846], ["Al", 6.969, 9.122, 18.928], ["Cu", 3.36, 6.89, 19.196], ["Cu", 5.758, 6.884, 19.204], ["Al", 2.157, 4.666, 19.502], ["Al", 2.16, 1.439, 19.524], ["Al", 4.558, 8.53, 20.741], ["Al", 4.557, 5.33, 20.843], ["Cu", 3.357, 3.084, 21.084], ["Cu", 0.957, 3.081, 21.083], ["Al", 4.555, 0.843, 21.336], ["Al", 2.16, 7.149, 21.437], ["Al", 2.159, 4.728, 22.637], ["Al", 2.158, 1.534, 22.72], ["Cu", 3.357, 8.788, 22.981], ["Cu", 5.758, 8.788, 22.987], ["Al", 4.557, 6.55, 23.253], ["Al", 4.559, 3.354, 23.325]], "upper_crystal": {"fills_the_heights_above_A": 23.93, "vectors_A": [[-4.7997, 0.0, 0.0], [2.3999, -9.4891, 0.0], [2.3999, -3.7956, 1.8978]], "atoms_A": [["Cu", 0.957, 1.198, 17.288], ["Cu", -1.443, 1.198, 17.288], ["Al", 2.157, 4.649, 19.446], ["Al", -0.243, -0.355, 18.926], ["Al", 2.157, 1.458, 19.531], ["Al", -0.243, 2.836, 18.842]]}}, "notes_on_the_results": {"doubts": ["Its disturbed atoms lie in separate layers, or spread over more than 9 Å, so it may include a fault beside the named boundary, and its values are those of the whole."]}, "run_times": ["r²SCAN relaxation between two leads, in our DFT code (114 atoms): 16 s on one H200.", "r²SCAN relaxation of a bicrystal and its third vector, in our DFT code, 2 runs (84 to 168 atoms): 59 to 125 s each on 32 vCPUs (AMD EPYC 9755, Intel Xeon).", "r²SCAN relaxation of a bicrystal and its third vector, in our DFT code, 2 runs (84 to 168 atoms): 10 to 11 s each on one H100.", "r²SCAN relaxation between two leads, in our DFT code, 2 runs (114 to 228 atoms): 88 to 199 s each on 32 vCPUs (AMD EPYC 9755).", "r²SCAN transmission in our DFT code, 2 runs (162 to 324 atoms): 82 to 320 s each on one H100.", "PBEsol transmission in our DFT code (324 atoms): 254 s on one H100.", "LAK transmission in our DFT code, 2 runs (162 to 324 atoms): 117 to 421 s each on one H100.", "PBEsol transmission in our DFT code, 2 runs (162 atoms): 914 to 1,975 s each on 32 vCPUs (AMD EPYC 9755).", "r²SCAN transmission in our DFT code (162 atoms): 2,441 s on 32 vCPUs (AMD EPYC 9755).", "LAK transmission in our DFT code (162 atoms): 2,318 s on 32 vCPUs (AMD EPYC)."]}